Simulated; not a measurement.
{"formula": "C5H7I3N2", "space_group": "P-1", "property": "spin–orbit splittings at the band edges", "method": {"name": "r²SCAN with spin–orbit coupling", "program": "dft", "known_error": "In our tests on 11 semiconductors with no atom heavier than tellurium, r²SCAN's split-off energies were typically 5% under the measured ones (in Carrier and Wei, arXiv:cond-mat/0403409), while its gaps are usually too narrow, and its spin splittings have had only one test against measurement (Sakano et al., arXiv:1205.3005)."}, "notes": ["The bands, and so the gap, were made self-consistent with spin–orbit coupling, with no atom moved.", "The crystal has an inversion, which with time reversal keeps every level twofold, so no band's spins are split.", "Coordinates of k are in the reciprocal axes of the conventional cell.", "The remaining notes are on the crystal's structure and ground state.", "With spin–orbit coupling a gap in r²SCAN+rVV10 is usually too narrow, so it needn't be nearer the real one than the gap without."], "caution": "The crystal's structure or ground state is in some doubt; see the notes after the results.", "structure": {"cell": {"a": 8.074, "b": 8.908, "c": 9.164, "alpha": 118.05, "beta": 91.47, "gamma": 109.59}, "sites": [["C", "2i", 0.0356, 0.1025, 0.3234], ["C", "2i", 0.0488, 0.815, 0.0272], ["C", "2i", 0.1016, 0.0758, 0.7477], ["C", "2i", 0.1751, 0.1315, 0.2444], ["C", "2i", 0.1844, 0.9856, 0.0945], ["H", "2i", 0.0278, 0.2135, 0.4399], ["H", "2i", 0.0414, 0.6936, 0.9118], ["H", "2i", 0.1876, 0.3417, 0.9477], ["H", "2i", 0.2796, 0.2693, 0.2993], ["H", "2i", 0.2552, 0.0145, 0.5732], ["H", "2i", 0.2952, 1.0059, 0.0326], ["H", "2i", 0.3372, 0.246, 0.7324], ["N", "2i", 0.0901, 0.2115, 0.8954], ["N", "2i", 0.2399, 0.1169, 0.6778], ["I", "2i", 0.2481, 0.6966, 0.3137], ["I", "2i", 0.3141, 0.6576, 0.6071], ["I", "2i", 0.4103, 0.6265, 0.9021]], "relaxed_in": "r²SCAN+rVV10", "starting_structure": "a measured one from the Crystallography Open Database"}, "values": {"r²SCAN_gap_without_the_coupling_eV": 1.76, "r²SCAN_gap_with_the_coupling_eV": 1.65, "valence_top_at": "near k = (0.08, 0.25, 0)", "conduction_bottom_at": "zone-boundary point k = (0, 0.5, −0.5)", "valence_spin_splitting_meV": 0, "valence_spin_splitting_coefficient_α_eV_Å": 0, "conduction_spin_splitting_meV": 0, "conduction_spin_splitting_coefficient_α_eV_Å": 0}, "ground_state": {"method": "r²SCAN+rVV10", "program": "dft", "energy_above_hull_meV_per_atom": 168, "magnetic_order": "none"}, "notes_on_the_results": {"notes": ["Without the coupling, neither edge is a threefold level that lies clear of the other bands, so no split-off energy is given.", "The remaining notes are on the crystal's structure and ground state.", "In our tests on crystals of molecules, so narrow a gap in r²SCAN+rVV10 was typically 25 to 40% narrower than HSE06's, which may itself be too narrow."]}, "run_times": {"this_property": ["r²SCAN single point, 2 runs (34 atoms): 9 s (3×3×3 k-mesh) and 10 s (80 k-points) on 16 vCPUs.", "r²SCAN single point with band energies, 2 runs (34 atoms, 3×3×3 k-mesh): 13 s (bands at 97 k-points) and 37 s (bands at 106 k-points) on 16 vCPUs.", "r²SCAN+SOC single point with band energies (34 atoms, 3×3×3 k-mesh, with a search for the band edges over many further k-points): 14 s on 16 vCPUs (AMD EPYC).", "Together these used 22 vCPU-minutes."]}}